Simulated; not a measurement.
{"property": "binding energies and charge levels of a defect pair", "host": "rutile SnO₂", "formula": "SnO2", "space_group": "P4_2/mnm", "defect": "Ga on a site of Sn next to Nb on a site of Sn", "symbol": "Ga_Sn–Nb_Sn", "method": "The defects' values and the gaps are calculated by DFT, and not measured. The main ones are the hybrid HSE06's, with PBE0's and r²SCAN's beside them where those were obtained. The program is the DFT code, a plane-wave PAW code, at 420 eV, with one mean-value k-point in each supercell. In every functional the cell is held at r²SCAN's lattice, and the host's sites and the distances between them are r²SCAN's. At each charge r²SCAN relaxed many starts in the small cell (sites, bonds made or broken, spins and random moves), and the best of those in the main cell. HSE06 then relaxed the best few at the charges that might be stable, with further starts where a carrier might settle on one atom. PBE0, whose gap is wider, relaxed HSE06's lowest states again. Charged cells have Kumagai and Oba's correction (Phys. Rev. B 89, 195205), by our own code, with the static permittivity. Band edges are the perfect crystal's in the same functional, a hybrid's from a coarse mesh plus r²SCAN's change to a fine one, and they aren't shifted to the measured gap. As a check of the size, r²SCAN's lowest structures were relaxed again in the large cell. There is no spin–orbit coupling, dispersion term or vibrational energy. Each run's spin is collinear and fixed. Open shells with no net spin were tried only on dangling bonds in a covalent crystal, or where some moments had turned over by themselves. Holes on separate anions were mostly tried only with parallel spins, so their net spin is undecided.", "known_error": "Against 60 measured levels of pairs, most of them in Si and none a deep one in an oxide, this method's HSE06 missed by 0.09 eV on average and by at most 0.42, so close levels or spins may be in the wrong order, and 14 of the 60 came out metastable or at or beyond a band's edge. Against 18 measured binding energies HSE06 missed by 0.21 eV on average and by at most 0.74, nearly always binding too strongly. Other functionals' values weren't checked against measurements. Levels in wide-gap oxides and nitrides are probably less sure, since they move with the share of exact exchange. The large cell moved about 95% of r²SCAN's levels and bindings by 0.09 eV or less, though it tends to move a layered host's further. Searching 61 defects again, with three times the random moves, found a lower state in HSE06 for 5 of them, by 0.2 to 0.5 eV, and at 7 of 183 stable charges.", "definitions": "The two parts are nearest neighbours of their kinds of site, and an interstitial lies beside its partner or on an atom beside it. A binding energy is the separate parts' energy less the pair's, so it's positive where they attract. At a fixed charge the parts share it in the cheapest way that their counted states allow, which may leave a hole (h⁺) or an electron (e⁻) to the crystal. At a given Fermi level each has its own stable charge, and electrons come and go at that level. A neutral defect is the lowest of its neutral state and its charged ones with their carriers given to the crystal, at the band's edge or self-trapped. Each charge has the lowest sites, shape and spin that were found for it, so a level may join states on unlike sites. Levels are thermodynamic. Stable charges, structures and unlabelled values are HSE06's. A level at or just beyond an edge is of a localised state, and may lie inside the real gap, above all where HSE06's is too narrow. Another functional's values are for the same charges, from its own valence band, and may lie outside its own gap. They're left out where no such state was obtained in it, or its lowest isn't counted. A state isn't counted if a carrier has over 30% of its weight spread on the far half of the atoms, so shallow, hydrogen-like levels are missing, and such a donor or acceptor shows as charged across the gap. Nor is one in which the host breaks down at an extreme charge, by joining its anions with more holes than the parts bring or by further atoms leaving their sites, though most that have a milder charge's shape do count, as do most pairs with v_O at +2. Such states weren't searched in full. A state's energy is its cell's less the perfect cell's, with its electrons exchanged at the valence band's top and no reservoir for its atoms. Its nearest atoms are in Å from its middle. An atom's moment is the spin in its share of the cell, which can be a neighbour's dangling bond's. A small v is a vacancy.", "notes_with_values_in_HSE06_unless_they_name_another_method": [], "band_gap_eV": {"HSE06": 2.84, "PBE0": 3.55, "r2SCAN": 1.77}, "binding_energies": {"at_fixed_charge": [{"reaction": "Ga_Sn(0) + Nb_Sn(+1) → Ga_Sn–Nb_Sn(+1)", "binding_eV": {"HSE06": 0.23, "PBE0": 0.23}}, {"reaction": "Ga_Sn(-1) + Nb_Sn(+1) → Ga_Sn–Nb_Sn(0)", "binding_eV": {"HSE06": 0.57, "PBE0": 0.57, "r2SCAN": 0.55, "r2SCAN_in_the_large_cell": 0.56}}], "by_fermi_level_in_HSE06": [{"fermi_level": "the valence band's top", "reaction": "Ga_Sn(+1) + Nb_Sn(+1) + e⁻ → Ga_Sn–Nb_Sn(+1)", "binding_eV": {"HSE06": -0.13}}, {"fermi_level": "mid-gap", "reaction": "Ga_Sn(-1) + Nb_Sn(+1) → Ga_Sn–Nb_Sn(0)", "binding_eV": {"HSE06": 0.57}}, {"fermi_level": "the conduction band's bottom", "reaction": "Ga_Sn(-1) + Nb_Sn(+1) → Ga_Sn–Nb_Sn(0)", "binding_eV": {"HSE06": 0.57}}], "between_neutral_defects_in_HSE06": {"binding_eV": {"HSE06": 2.73}, "with_their_carriers_in_the_crystal": ["Nb_Sn(+1)"]}, "further_apart_in_r2SCAN": {"charge": 0, "about": "Some pairings beyond nearest neighbours, on the nearest pair's kinds of site, each relaxed once at its spin, with no search. A negative energy means that it's bound more strongly.", "pairings": [{"sites_apart_Å": 4.76, "energy_above_the_nearest_pair_eV": {"r2SCAN": 0.26}}]}}, "stable_charges_in_HSE06": [1, 0], "charge_transition_levels": [{"transition": "(+1/0)", "above_valence_band_eV": {"HSE06": 0.34, "PBE0": 0.73}, "below_conduction_band_in_HSE06_eV": 2.5}], "parts_alone": {"Ga_Sn": {"stable_charges_in_HSE06": [1, 0, -1], "charge_transition_levels": [{"transition": "(+1/0)", "above_valence_band_eV": {"HSE06": 0.36, "PBE0": 0.75}, "below_conduction_band_in_HSE06_eV": 2.48}, {"transition": "(0/-1)", "above_valence_band_eV": {"HSE06": 0.68, "PBE0": 1.08, "r2SCAN": 0.15, "r2SCAN_in_the_large_cell": 0.14}, "below_conduction_band_in_HSE06_eV": 2.16}]}, "Nb_Sn": {"stable_charges_in_HSE06": [1], "charge_transition_levels": []}}, "states": [{"method": "HSE06", "charge": 2, "stable_for_fermi_levels_eV": null, "net_spin_μB": 2, "structure": "One Nb lies on a 6-fold site of Sn, with 6 O at 1.98 to 2.02 Å. One Ga lies on a 6-fold site of Sn, with 6 O at 1.91 to 2.19 Å. Those two atoms are 3.51 Å apart. Its largest moments, in μB, are 0.91 on O and 0.90 on O.", "energy_eV": {"HSE06": 3715.15}, "of_which_Kumagai_Oba_correction_eV": 0.403}, {"method": "HSE06", "charge": 1, "stable_for_fermi_levels_eV": [0.0, 0.34], "net_spin_μB": 1, "structure": "One Ga lies on a 6-fold site of Sn, with 6 O at 1.91 to 2.37 Å. One Nb lies on a 6-fold site of Sn, with 6 O at 1.86 to 2.09 Å. Those two atoms are 3.13 Å apart. Its largest moments, in μB, are 0.90 on O.", "energy_eV": {"HSE06": 3715.059}, "of_which_Kumagai_Oba_correction_eV": 0.057, "nearest_atoms": ["Ga 0.10 -0.10 1.56", "Nb -0.10 0.10 -1.56", "O -1.01 1.01 -0.21", "O 0.85 -0.85 3.15", "O 0.84 -0.84 -0.09", "O -1.46 -1.30 1.55", "O 1.28 1.47 1.55", "O 1.35 1.50 -1.65", "O -1.48 -1.35 -1.65", "O -0.98 0.98 -3.16", "O 0.83 -0.83 -3.18", "O -0.99 0.99 3.09"], "next_state_found": {"method": "HSE06", "higher_by_eV": {"HSE06": 0.08}, "net_spin_μB": 1, "structure": "One Ga lies on a 6-fold site of Sn, with 6 O at 1.88 to 2.15 Å. One Nb lies on a 6-fold site of Sn, with 6 O at 1.93 to 2.06 Å. Those two atoms are 3.16 Å apart. Its largest moments, in μB, are 0.91 on O."}}, {"method": "HSE06", "charge": 0, "stable_for_fermi_levels_eV": [0.34, 2.84], "net_spin_μB": 0, "structure": "One Ga lies on a 6-fold site of Sn, with 6 O at 1.96 to 2.20 Å. One Nb lies on a 6-fold site of Sn, with 6 O at 1.90 to 2.08 Å. Those two atoms are 3.17 Å apart.", "energy_eV": {"HSE06": 3715.401}, "of_which_Kumagai_Oba_correction_eV": 0, "nearest_atoms": ["Ga 0.00 0.00 1.59", "Nb 0.00 0.00 -1.59", "O -0.91 0.92 -0.19", "O 0.91 -0.91 -0.18", "O 0.91 -0.91 3.07", "O -0.91 0.91 3.07", "O -1.40 -1.40 1.47", "O 1.40 1.40 1.47", "O -1.42 -1.42 -1.71", "O 1.42 1.42 -1.71", "O -0.90 0.90 -3.23", "O 0.90 -0.90 -3.23"], "next_state_found": {"method": "HSE06", "higher_by_eV": {"HSE06": 0.14}, "net_spin_μB": 0, "structure": "One Ga lies on a 6-fold site of Sn, with 6 O at 1.97 to 2.16 Å. One Nb lies on a 6-fold site of Sn, with 6 O at 1.91 to 2.09 Å. Those two atoms are 3.71 Å apart."}}], "search": {"charges_tried": [-2, -1, 0, 1, 2, 3], "r2SCAN_relaxations_in_the_small_cell": 311, "r2SCAN_relaxations_in_the_main_cell": 15, "HSE06_relaxations": 15}, "host_crystal": {"lattice": "relaxed in r²SCAN", "primitive_cell_Å": ["0.0000 0.0000 3.2003", "4.7600 0.0000 0.0000", "0.0000 4.7600 0.0000"], "atoms_Å": ["Sn 0.0000 0.0000 0.0000", "Sn 2.3800 2.3800 1.6002", "O 1.4560 1.4560 0.0000", "O 3.3040 3.3040 0.0000", "O 0.9240 3.8361 1.6002", "O 3.8361 0.9240 1.6002"], "static_permittivity_in_r2SCAN_xx_yy_zz": [11.9, 11.9, 9.6], "supercells": {"small": {"atoms": 72, "nearest_image_Å": 9.6}, "main": {"atoms": 120, "nearest_image_Å": 12.4, "matrix": [[-2, 2, -1], [2, -1, -2], [-2, -2, 1]], "k_point": [0.188, -0.23, 0.25]}, "large": {"atoms": 288, "nearest_image_Å": 16.5}}}, "run_times": ["search of many r²SCAN relaxations, four at a time, in the small cell, 9 runs (72 atoms): 310 to 1,711 s each on 16 vCPUs (AMD EPYC).", "r²SCAN relaxation, in the main cell, 18 runs: 39 to 217 s each on 8 vCPUs (AMD EPYC).", "HSE06 band edges, in the primitive cell (6 atoms): 9 s on 32 vCPUs (AMD EPYC).", "r²SCAN band edges, in the primitive cell, 2 runs (6 atoms): 8 s each on 32 vCPUs (AMD EPYC).", "HSE06 relaxation, in the main cell, 16 runs: 6 to 17 s each on one H100.", "r²SCAN relaxation, in the large cell, 3 runs: 4 to 9 s each on one H100.", "PBE0 relaxation, in the main cell, 4 runs: 5 to 8 s each on one H100.", "PBE0 band edges, in the primitive cell (6 atoms): 8 s on 32 vCPUs (AMD EPYC)."]}